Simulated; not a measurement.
{"formula": "NaAg2TcCl8", "space_group": "P2/m", "property": "relaxed structure and formation energy", "method": {"name": "r²SCAN+rVV10", "program": "dft", "known_error": "On layered crystals in our tests, it missed measured formation enthalpies by 0.08 eV per atom and volumes by 1.9% on average. Its competing phases and elements may have used any of our builds. Put on one zero, their energies agreed within 0.13 meV per atom in nine of ten, but about one magnetic run in fifty ended in another state."}, "notes": ["The hull is built from a list of measured and predicted phases of these elements, in the same method. Most of those were relaxed by a learned potential and then loosely by DFT, which in a few left the potential's cell as it was.", "In our tests the cohesive energies of 22 transition metals missed by 0.4 eV per atom on average, and a compound carries its elements' errors in proportion.", "The density takes Tc's mass number as 98.", "The states at the Fermi level are averaged over about 0.1 eV.", "A label such as Cl1 counts that element's sites, in the structure's order.", "The formation energy is relative to bcc Na, fcc Ag, hcp Tc and Cl₂ molecules.", "Our list of phases has no other structure of this formula, so none was compared.", "Technetium has no stable isotope, so this crystal is radioactive.", "Without a U, r²SCAN+rVV10 can turn an insulating oxide or halide with moments into a metal.", "r²SCAN+rVV10 can give a metal moments that are too large, or that the real one lacks, and can choose the wrong order."], "values": {"formation_energy_eV_per_atom": -1.048, "energy_above_hull_meV_per_atom": 29, "cohesive_energy_eV_per_atom": 3.1, "band_gap_eV": 0.0, "states_at_fermi_level_per_eV_per_atom": 0.21, "unenhanced_sommerfeld_coefficient_mJ_per_K2_per_mol_of_atoms": 0.48, "density_g_per_cm3": 3.65, "volume_Å3_per_atom": 23.54, "magnetic_order": "antiferromagnetic", "kind_of_order_is_decided_in_this_method": true, "net_moment_μB_per_formula_unit": 0.0, "dimensions_of_bonding": 2, "is_polar": false, "nearest_neighbours_Å": {"Tc–Cl": 2.35, "Ag–Cl": 2.5, "Na–Cl": 2.73}, "neighbours": {"Na": "6 Cl (2 at 2.73 and 4 at 2.74 Å) [NaCl₆ octahedron, angles 76 to 104°]", "Ag": "6 Cl (2 at 2.50, 2 at 2.69 and 2 at 2.90 Å) [AgCl₆ octahedron, uneven bonds, angles 73 to 99°]", "Tc": "6 Cl (4 at 2.35 and 2 at 2.38 Å) [TcCl₆ octahedron]", "Cl1": "2 Ag at 2.50 Å and 1 Na at 2.73 Å", "Cl2": "1 Tc at 2.38 Å and 2 Ag at 2.69 Å", "Cl3": "1 Tc at 2.35 Å, 1 Na at 2.74 Å and 1 Ag at 2.90 Å"}, "shortest_distances_of_other_pairs_Å": {"Ag–Ag": 3.47, "Na–Ag": 3.75, "Na–Tc": 3.8, "Ag–Tc": 3.91}, "lowest_mixture_of_other_formulas": [{"formula": "Na2TcCl6", "space_group": "P2_1/c", "share_of_atoms": 0.375, "formation_energy_eV_per_atom": -1.577, "structure_is_from": "Alexandria"}, {"formula": "Ag3Cl5", "space_group": "C2/m", "share_of_atoms": 0.267, "formation_energy_eV_per_atom": -0.621, "structure_is_by_analogy": true}, {"formula": "Ag2TcCl6", "space_group": "R-3", "share_of_atoms": 0.225, "formation_energy_eV_per_atom": -0.906, "structure_is_by_analogy": true}, {"formula": "AgTcCl6", "space_group": "Pc", "share_of_atoms": 0.133, "formation_energy_eV_per_atom": -0.876, "structure_is_from": "our own calculations"}], "energy_above_that_mixture_meV_per_atom": 29}, "structure": {"cell": {"a": 6.152, "b": 7.607, "c": 6.642, "beta": 114.67}, "sites": [["Na", "1a", 0, 0, 0], ["Ag", "2k", 0, 0.228, 0.5], ["Tc", "1b", 0, 0.5, 0], ["Cl", "2m", 0.2654, 0, 0.7569], ["Cl", "2n", 0.2106, 0.5, 0.7697], ["Cl", "4o", 0.2606, 0.2841, 0.2286]], "relaxed_in": "r²SCAN+rVV10", "before_relaxation": {"source": "a calculated one from the Alexandria database", "space_group": "P2/m", "cell": {"a": 6.614, "b": 7.789, "c": 6.901, "beta": 114.83}, "sites": [["Na", "1a", 0, 0, 0], ["Ag", "2k", 0, 0.2339, 0.5], ["Tc", "1b", 0, 0.5, 0], ["Cl", "2m", 0.2355, 0, 0.7478], ["Cl", "2n", 0.1856, 0.5, 0.7673], ["Cl", "4o", 0.2462, 0.288, 0.2175]]}}, "notes_on_the_results": {"notes": ["DFT reaches this structure both by itself and after a learned potential has taken the relaxation's first steps. No distortion of lower symmetry was looked for, except any that an order of spins or orbitals brings, so the crystal may be unstable against one.", "Through its 6 Cl, Na shares edges with 4 Ag and 2 Tc. Through its 6 Cl, Ag shares edges with 2 Na, 2 Ag and 2 Tc. Through its 6 Cl, Tc shares edges with 2 Na and 4 Ag.", "The strongest bonds, judged by their lengths, form layers, and the shortest contact between those is Cl–Cl at 3.31 Å.", "Its Fermi level lies about 0.2 eV below a gap of about 0.9 eV, with 2 holes between them for every 24 atoms."]}, "run_times": {"relaxation_and_ground_state": ["The learned potential PET-MAD, first guess at the structure, which DFT may not use (12 atoms): 12 s on 4 vCPUs (Intel Xeon).", "r²SCAN+rVV10 single point, 3 runs (12 atoms): from 14 s (72 k-points, light settings) to 23 s (32 k-points, spin-polarised) on 4 vCPUs (Intel Xeon), summing to 60 s.", "r²SCAN+rVV10 single point, 33 runs (spin-polarised, light settings): from 6 s (12 atoms, 72 k-points) to 35 s (48 atoms, 24 k-points) on 16 vCPUs, summing to 8.1 min.", "r²SCAN+rVV10 relaxation, 8 runs (spin-polarised): from 16 s (12 atoms, 48 k-points, 6 steps) to 2.9 min (48 atoms, 96 k-points, 2 steps) on 16 vCPUs (Intel Xeon), summing to 9.2 min.", "r²SCAN+rVV10 single point with band energies (24 atoms, 192 k-points, bands at 120 k-points, spin-polarised): 2.5 min on 16 vCPUs (Intel Xeon).", "Together these used 5.4 vCPU-hours."]}}